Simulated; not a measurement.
{"formula": "MgMn2SnO6", "space_group": "R3", "property": "electronic permittivity and Born charges", "method": {"name": "HSE06 perturbation theory, with the ions held, on the structure from r²SCAN+U (U = 1.7 eV on Mn), in its magnetic order", "program": "dft", "known_error": "In our tests of HSE06 on 15 magnetic insulators, beside four in which it gave no value or didn't finish, the electronic permittivity was typically 6% from the measured one, and no crystal's mean error was much over 10%, except in two compounds of Eu, whose values were 20 and 51% too high."}, "notes": ["The indices and the reflectance, at normal incidence, hold well below the gap and above the vibrations, and the polarisability is by Clausius and Mossotti's relation. A single permittivity is a mean over directions, and the single index and the reflectance follow from the mean electronic permittivity. The principal indices are listed lowest first, and the birefringence is their spread.", "Tensors have x along a and y in the plane of a and b, and a Born tensor is that of the atom at its site's listed position, with a row for each direction of the field. An element's sites are numbered in the structure's order.", "The structure's stability wasn't tested in HSE06.", "The values leave out spin–orbit coupling.", "The remaining notes are on the crystal's structure and ground state.", "In our tests on oxides, the gap in r²SCAN with a U missed measured ones by 0.5 eV on average, and was about as often too wide as too narrow.", "r²SCAN+U can choose the wrong magnetic order, or give one to a crystal that really has none."], "caution": "Some of these results are doubtful; see the notes after them.", "values": {"electronic_permittivity": 5.94, "refractive_index": 2.44, "principal_refractive_indices": [2.364, 2.474, 2.474], "birefringence": 0.11, "reflectance_below_the_gap": 0.175, "electronic_polarisability_Å3_per_formula_unit": 16.1, "electronic_permittivity_tensor": [[6.12, 0, 0], [0, 6.12, 0], [0, 0, 5.59]], "born_charges_e": [{"site": "Mg", "mean": 2.3, "tensor": [[2.05, -0.14, 0], [0.14, 2.05, 0], [0, 0, 2.8]]}, {"site": "Mn1", "mean": 3.71, "tensor": [[4.06, -0.73, 0], [0.73, 4.06, 0], [0, 0, 2.99]]}, {"site": "Mn2", "mean": 2.75, "tensor": [[2.68, -0.07, 0], [0.07, 2.68, 0], [0, 0, 2.89]]}, {"site": "Sn", "mean": 3.93, "tensor": [[4.68, -0.03, 0], [0.03, 4.68, 0], [0, 0, 2.43]]}, {"site": "O1", "mean": -2.12, "tensor": [[-1.74, 0.67, -0.69], [0.14, -2.67, 0.33], [-0.56, 0.47, -1.96]]}, {"site": "O2", "mean": -2.1, "tensor": [[-2.22, 0.8, -0.25], [0.67, -2.35, 0.42], [-0.22, 0.85, -1.74]]}]}, "structure": {"cell": {"a": 5.167, "c": 14.057}, "sites": [["Mg", "3a", 0, 0, 0], ["Mn", "3a", 0, 0, 0.2036], ["Mn", "3a", 0, 0, 0.7166], ["Sn", "3a", 0, 0, 0.5102], ["O", "9b", 0.0053, 0.2922, 0.1134], ["O", "9b", 0.0338, 0.6954, 0.2724]], "relaxed_in": "r²SCAN+U (U = 1.7 eV on Mn)", "starting_structure": "a calculated one from the Alexandria database"}, "ground_state": {"method": "r²SCAN+U", "program": "dft", "energy_above_hull_meV_per_atom": 53, "magnetic_order": "ferromagnetic"}, "notes_on_the_results": {"notes": ["Where the gap without exact exchange is narrow or closed, as it is here, HSE06's electronic permittivity can be far off."]}, "run_times": {"this_property": ["HSE06 single point (10 atoms, 98 k-points, spin-polarised): 31 s on 16 vCPUs (AMD EPYC).", "HSE06 DFPT permittivity and Born charges with their ground state (10 atoms, 98 k-points, further k-points of its own for the field's response, spin-polarised): 3.0 min on 32 vCPUs (AMD EPYC).", "Together these used 1.7 vCPU-hours."]}}